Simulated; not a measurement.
{"formula": "Pd3PtAg2", "space_group": "P2_1/m", "property": "Bader charges", "method": {"name": "r²SCAN, with Bader's analysis of the density", "program": "our DFT code", "known_error": "In our tests on over 100 crystals, our DFT code's and VASP's mean charges of an element differed by 0.01 e in the median, and by about 0.3 e at most, in perchlorates, where our DFT code's match a calculation with all the electrons."}, "notes": ["Sites are numbered by element in the order of the structure's list, and are given only where an element's atoms differ by 0.05 e or more.", "A Bader charge is not an oxidation state: in a salt it's usually smaller, and in an alloy it also counts how the atoms share the space.", "Our own script averages the atoms' charges, and gives any maximum of the density on a bond between two like atoms of a non-metal or metalloid to those atoms.", "Electrons between the atoms, as in an electride, count as an atom's unless the density has a maximum there.", "The values leave out spin–orbit coupling."], "values": {"mean_charges_e": {"Pd": -0.03, "Pt": -0.26, "Ag": 0.18}, "charges_of_unlike_sites_e": {"Pd1": 0.0, "Pd2": -0.02, "Pd3": -0.08}, "mean_basin_volumes_Å3": {"Pd": 15.5, "Pt": 17.5, "Ag": 14.9}}, "structure": {"cell": {"a": 7.99, "b": 2.778, "c": 8.468, "beta": 90.85}, "sites": [["Pd", "2e", 0.1183, 0.25, 0.4125], ["Pd", "2e", 0.6216, 0.25, 0.0859], ["Pd", "2e", 0.6253, 0.25, 0.7497], ["Pt", "2e", 0.1287, 0.25, 0.7503], ["Ag", "2e", 0.1281, 0.25, 0.0831], ["Ag", "2e", 0.6271, 0.25, 0.4198]], "relaxed_in": "r²SCAN", "starting_structure": "a calculated one from the Alexandria database"}, "ground_state": {"method": "r²SCAN", "program": "our DFT code", "energy_above_hull_meV_per_atom": 36, "magnetic_order": "none"}, "run_times": {"this_property": ["Our DFT code, r²SCAN single point with Bader charges (12 atoms, 480 k-points): 21 s on 16 vCPUs (AMD EPYC)."]}}